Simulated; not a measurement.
{"formula": "Cu4Au3Ga", "space_group": "Immm", "property": "optical response and colour of a metal", "method": {"name": "r²SCAN", "program": "dft", "known_error": "In our tests on 21 metals, its reflectance near 633 nm missed the measured one by 4 percentage points in the median, but by 19 to 28 in copper, TiN and AuAl₂, and in an earlier test by 38 in VN."}, "notes": ["The spectrum is that of independent particles, without local fields or spin–orbit coupling. The free electrons' damping isn't calculated, but taken as 0.1 eV. The transitions between bands are smeared by 0.1 eV, and their lifetimes, which would smooth peaks and dips, are left out.", "A reflectance is a flat surface's at normal incidence, and the colour is that of its mirror reflection in daylight. They and ε are means over polarisations. The film is free-standing and has that mean ε, and the sunlight is AM1.5G. The sphere is far smaller than the wavelength, and a value for a range is a mean over photon energy.", "r²SCAN puts the filled d bands of Cu and Au too high, so any transitions from them begin too low, in a true metal by some tenths of an eV.", "The lowest plasmon is taken as the first energy at which ε₁ rises through zero with an ε₂ under 2, or under 5 if that zero is sharp."], "structure": {"cell": {"a": 3.679, "b": 3.932, "c": 15.778}, "sites": [["Cu", "4i", 0, 0, 0.2466], ["Cu", "4j", 0.5, 0, 0.1352], ["Au", "2a", 0, 0, 0], ["Au", "4j", 0.5, 0, 0.3663], ["Ga", "2c", 0.5, 0.5, 0]], "relaxed_in": "r²SCAN", "starting_structure": "a calculated one from the Alexandria database"}, "values": {"unscreened_plasma_energy_of_free_electrons_eV": 6.47, "least_unscreened_plasma_energy_over_polarisations_eV": 5.54, "polarisation_of_plasmon_and_onset": "along a", "lowest_plasmon_eV": null, "interband_onset_eV": null, "reflectance_percent": {"450 nm": 54, "550 nm": 62, "633 nm": 74, "650 nm": 77}, "permittivity_at_633_nm": {"ε1": -12, "ε2": 8.6}, "interband_ε2": {"0.5 eV": 158, "0.75 eV": 75, "1 eV": 48, "1.25 eV": 20, "1.5 eV": 11, "2 eV": 8.3, "3 eV": 9.7, "5 eV": 5.4}, "plasmonic_quality_−ε1/ε2_at_633_nm": 1.4, "colour_CIELAB": {"L*": 84, "a*": 5, "b*": 9, "C*": 10}, "sunlight_absorbed_by_an_opaque_piece_percent": 23, "daylight_through_a_10_nm_film_percent": 37, "width_of_hyperbolic_range_eV": 0.0, "absorption_of_a_small_sphere_in_water_um2_per_um3": {"400 to 700 nm": 23, "700 to 1350 nm": 1.7}, "mean_interband_ε2_from_800_to_2500_nm": 53}, "ground_state": {"method": "r²SCAN", "program": "dft", "energy_above_hull_meV_per_atom": 27, "magnetic_order": "none"}, "notes_on_the_results": {"notes": ["The free electrons' plasma energy is 6.47 eV (7.0 along a, 6.7 along b and 5.5 along c). The plasmon is given for light polarised along a, where the crystal conducts best. That polarisation's ε₁ first rises through zero at 9.21 eV, but with an ε₂ of 2.6 that is too damped to count as a plasmon. With such a loss a zero counts only if its width is under a fifth of its energy, and this one's width is more than that energy. That polarisation has no plasmon up to 21 eV.", "Up to 8 eV, the mean ε₂ of the transitions between bands has a local peak of 9.6 at 2.8 eV. For light polarised along a, the ε₂ of the transitions between bands is already over 1 at 0.3 eV, the lowest energy that is looked at, so no onset is given.", "At 633 nm, depending on the polarisation, it reflects 74% along a, 72% along b and 76% along c, a contrast of 4 points.", "The absorption of a small sphere of it in water has no strong, clear peak between 0.5 and 5 eV, but rises to 82 μm² per μm³ by 5 eV. The sphere's plasmon needs ε₁ near −3.5 and a small ε₂."]}, "run_times": {"this_property": ["r²SCAN single point with independent-particle optics (8 atoms, 512 k-points, 112 bands, k·p interpolation between the k-points): 1.8 min on 4 vCPUs (AMD EPYC)."]}}